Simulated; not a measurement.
{"formula": "V2O5", "space_group": "C2/c", "property": "barrier to an ion's migration", "of": {"ion": "O", "charge": -2, "mechanism": "vacancy", "path": "the easiest that leads in all three directions"}, "method": {"name": "r²SCAN in a supercell, on paths from nudged elastic bands in the learned potential PET-MAD", "program": "The DFT code, with UPET 0.3.1 and ASE 3.30 for the paths", "known_error": "For doubly charged ions in crystals without moments we have compared only four barriers with measurements, which plain r²SCAN missed by 0.1 to 0.3 eV, three of them too low."}, "notes": ["The barrier is the least energy, above the lowest form of one isolated vacancy, at which the hops that were found join into one network in three directions. The energy to make the vacancy, its binding to other defects, and zero-point motion are left out.", "The supercell has 84 atoms and repeats every 9.9 Å, with the crystal's lattice held. The vacancy is made by removing O²⁻, against a uniform background charge, so no polaron goes with it.", "The potential's own figures and the size corrections come from structures that the learned potential PET-MAD relaxed and DFT didn't. The potential was trained on r²SCAN, and has no notion of charge.", "Each energy has its own size correction, for the strain between the defect and its periodic copies, which the potential finds in a cell of 252 atoms. By a sum over point charges, the charge's interaction with its copies makes the barrier too high by about 0.4 eV divided by the static permittivity, which wasn't calculated.", "An element's sites are numbered in the order in which the structure lists them.", "The search follows a limited number of forms and hops, and can miss a lower path.", "Fixed settings of the search for hops, unless a run says otherwise: BFGS relaxes the defect's forms to 0.015 eV/Å or for 150 steps, whichever comes first. Each hop is first relaxed halfway along, in up to 5 of the roomiest ways past the atoms in between. Only hops that may bear on a barrier, and a few more, get a band, by one of those ways. Another way gets one only if its middle lies below that band's top, so a lower way can be missed. A band starts with 5 to 9 images between its ends, and has springs of 1 eV/Å² and the improved tangent. FIRE moves it to 0.3 eV/Å or for 25 steps, and then, with its top image climbing and looser limits for the others, to 0.04 eV/Å or for 80 steps. A band that passes a resting place is split there. A top image that hasn't settled is then moved on its own, by BFGS. A hop is given up if its ends relax to other places, if over 0.12 eV/Å is left on its top image, or if an atom jumps over 2.2 Å between images. In a larger cell BFGS relaxes each form and saddle to 0.01 eV/Å or for 110 steps, with a saddle kept from moving along its band. Any band still running 120 minutes into the search is stopped, and so is any relaxation at 180 minutes.", "Fixed settings of DFT's correction of a hop: it takes up to 10 quasi-Newton steps, which start from the potential's force constants and move no atom over 0.2 Å. They end once the next is predicted to change the energy by under 0.02 eV, or 0.06 after the last that is allowed, and that change is added. A saddle whose first forces reach 0.15 eV/Å (rms) is also tested by a step off it, if any step is left.", "The remaining notes are on the crystal's structure and ground state.", "A real form can lie above another if it is made at high pressure or temperature. DFT can also misrank two forms, as r²SCAN puts rutile above anatase, and hcp Co above bcc.", "The gap in r²SCAN is typically 20 to 30% too narrow, by our tests."], "caution": "The crystal's structure or ground state is in some doubt; see the notes after the results.", "structure": {"cell": {"a": 11.847, "b": 4.647, "c": 5.344, "beta": 103.82}, "sites": [["V", "8f", 0.1413, 0.239, 0.2401], ["O", "4e", 0, 0.1146, 0.25], ["O", "8f", 0.1094, 0.4378, 0.9822], ["O", "8f", 0.2039, 0.0679, 0.6327]], "relaxed_in": "r²SCAN", "starting_structure": "a calculated one from the Materials Project"}, "values": {"barrier_in_all_three_directions_eV": 1.05, "hops_calculated_in_DFT": [{"between": "O2 and O1", "length_Å": 2.62, "saddle_above_the_lowest_form_eV": 0.82}, {"between": "O2 and O2", "length_Å": 2.73, "direction": "in the bc plane", "saddle_above_the_lowest_form_eV": 0.91}, {"between": "O2 and O3", "length_Å": 2.64, "saddle_above_the_lowest_form_eV": 0.94}, {"between": "O3 and O3", "length_Å": 2.61, "saddle_above_the_lowest_form_eV": 1.05}, {"between": "O2 and O3", "length_Å": 2.64, "direction": "along [102]", "saddle_above_the_lowest_form_eV": 1.1}, {"between": "O2 and O3", "length_Å": 2.51, "saddle_above_the_lowest_form_eV": 1.16}], "neighbours_of_the_moving_ion": {"at_the_limiting_saddle": "2 V at 1.76 Å and 4 O at 2.32 to 2.53 Å", "nearest_other_atom_there": "O at 2.93 Å", "nearest_V_there_had_they_not_moved": "1.65 Å", "nearest_V_when_it_is_on_its_lattice_site": "2 at 1.77 to 2.01 Å"}, "size_correction_in_the_barrier_eV": -0.09, "by_the_learned_potential_alone": {"barrier_in_all_three_directions_eV": 1.06, "energies_along_the_limiting_hop_without_size_correction_eV": [0.53, 0.86, 1.04, 1.15, 1.06, 0.88, 0.54], "limiting_hop_bows_by_Å": 0.0}}, "ground_state": {"method": "r²SCAN", "program": "dft", "energy_above_hull_meV_per_atom": 49, "magnetic_order": "none"}, "notes_on_the_results": {"notes": ["As the potential relaxes it, without DFT, the vacancy is lowest at O2. It is 0.50 eV higher at O3 and 0.64 eV higher at O1.", "On the potential's vacancy and saddle, r²SCAN found forces of 0.16 eV/Å (rms). Relaxing them in r²SCAN moved atoms by up to 0.05 Å. That took 1 step for the vacancy and 1 step for the saddle.", "Of 22 candidate hops, the potential has a finished band for 9. With no correction for the cell's size, it has the limiting hop's top at 1.15 eV. The lowest hops that this calculation left to the potential are one from O2 to O3, of 2.60 Å, with its top at 1.41 eV; one from O2 to O1, of 2.60 Å, at 1.43 eV. Those with no finished band include one from O3 to O1, of 2.77 Å along ⟨2 2 −1⟩, whose roughly relaxed middle lies at 1.69 eV.", "The easiest path, which crosses the crystal along c, takes 0.91 eV, by a calculation that rests partly on structures which only the potential relaxed.", "In the supercell the potential has 0.92 eV for the saddle that limits its own easiest path, and on the same structures, with no atom moved, a second potential, PET-OMat, has 1.14 eV.", "The remaining notes are on the crystal's structure and ground state.", "The crystal lies 49 meV per atom above another structure of this formula, one from our own calculations in space group P4/n.", "Another structure of this formula, a measured one (COD 2020756) in space group Pmmn, lies 37 meV per atom below the crystal."]}, "run_times": {"this_property": ["The learned potential PET-MAD, relaxations and nudged elastic bands for a vacancy's hops, then single points of the smaller cell in PET-OMat (83 atoms, at least 9 paths, minima and saddles relaxed again with 251 atoms): 16 min on 16 vCPUs (AMD EPYC).", "The learned potential PET-MAD, finite-difference Hessian to precondition DFT's steps, 7 runs (83 atoms): 83 s to 2.0 min each on 4 vCPUs (AMD EPYC), summing to 11 min.", "r²SCAN single point, 20 runs (83 atoms, 1 k-point, charged cell): 19 to 25 s each on 4 vCPUs (AMD EPYC), summing to 7.5 min.", "Together these used 5.5 vCPU-hours."]}}